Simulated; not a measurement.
{"formula": "Cs2ZrAg2Po4", "space_group": "C222", "property": "orbital make-up of the electronic states", "method": {"name": "r²SCAN+rVV10, with Löwdin's projections of the states", "program": "our DFT code", "known_error": "In our tests on 61 crystals, our DFT code and VASP agreed within 0.05 eV on a centre and 1 point on a share nine times in ten, but another choice of orbitals often changes a share by 10 to 60% of itself, and typically moves a centre by 0.1 eV, or by 0.3 for an early metal's d and 0.7 for a metal's p."}, "notes": ["Our DFT code projects the states on free atoms' orbitals, made orthogonal by Löwdin's method, and our own script averages over energy, so counts and shares are approximate.", "A shell's centre is the mean energy of the middle 80% of its filled states, over all its element's atoms, and its marks are the means around their 10% and 90% points. Its count includes its share of the bonds, so a formally empty shell has one too.", "Energies are from the valence-band top, and states are counted down to −12 eV, or −17 for Cs 5p, Zr 4d and Po 6p. A shell may have gaps between its marks, so its centre is a mean and needn't be a level. Weight in a distant band can pull a mark far out, and the centre too.", "The shares of the highest filled and the lowest empty state are means over any states that are degenerate with them. Those within 0.3 eV can differ, since a flatter band nearby can outweigh that state.", "The rest of the states lies in shells that aren't named, such as most elements' outer s, or in no orbital, as between the atoms. Most metals' empty p shells aren't projected on, so their neighbours' counts and shares take in part of that weight.", "The empty d shell of Cs isn't projected on, so the other atoms' shares take in part of that weight.", "These states are calculated without spin–orbit coupling, which would split Cs 5p and Po 6p.", "The remaining notes are on the crystal's structure and ground state.", "Nearly all the compounds of Po from which the hull is built are copies of like elements' compounds, so a missing competing phase is likelier than usual.", "Without spin–orbit coupling, the gap in r²SCAN+rVV10 of a compound of Pb, Bi or Po can be far wider than the real one, as it is in PbTe and Bi₂Te₃.", "With spin–orbit coupling a gap in r²SCAN+rVV10 is usually too narrow, so it needn't be nearer the real one than the gap without."], "values": {"filled_shells": {"Cs 5p": {"electrons_per_atom": 6.0, "centre_eV": -9.04, "lower_mark_eV": -9.2, "upper_mark_eV": -8.9}, "Zr 4d": {"electrons_per_atom": 3.0, "centre_eV": -1.92, "lower_mark_eV": -6.0, "upper_mark_eV": -0.9}, "Ag 4d": {"electrons_per_atom": 9.8, "centre_eV": -4.11, "lower_mark_eV": -4.5, "upper_mark_eV": -2.7}, "Po 6p": {"electrons_per_atom": 4.7, "centre_eV": -1.97, "lower_mark_eV": -4.1, "upper_mark_eV": -0.6}}, "shares_within_0.3_eV_of_the_valence_band_top_percent": {"Po 6p": 86, "Ag 4d": 8, "Zr 4d": 2, "the rest": 3}, "shares_within_0.3_eV_of_the_conduction_band_bottom_percent": {"Zr 4d": 55, "Po 6p": 15, "Ag 4d": 1, "the rest": 29}, "shares_of_the_highest_filled_state_percent": {"Po 6p": 92, "Ag 4d": 6, "the rest": 2}, "shares_of_the_lowest_empty_state_percent": {"Zr 4d": 57, "Po 6p": 13, "the rest": 30}}, "structure": {"cell": {"a": 6.678, "b": 15.437, "c": 6.672}, "sites": [["Cs", "4k", 0.25, 0.25, 0.742], ["Zr", "2a", 0, 0, 0], ["Ag", "2b", 0, 0.5, 0], ["Ag", "2d", 0, 0, 0.5], ["Po", "8l", 0.2449, 0.1082, 0.2437]], "relaxed_in": "r²SCAN+rVV10", "starting_structure": "a calculated one, made by putting other elements into a structure from the Materials Project or the Crystallography Open Database, with its cell estimated from like compounds, by learned potentials and a fit to DFT's volumes"}, "ground_state": {"method": "r²SCAN+rVV10", "program": "our DFT code", "energy_above_hull_meV_per_atom": 0, "magnetic_order": "none"}, "notes_on_the_results": {"notes": ["The highest energy at which Cs 5p holds most of the states is −8.90 eV, and the next band begins 4.10 eV above that."]}, "run_times": {"this_property": ["Our DFT code, r²SCAN+rVV10 single point with density of states (9 atoms, 4×4×4 k-mesh, 9×9×9 k-mesh for the density of states): 53 s on 16 vCPUs (AMD EPYC)."]}}